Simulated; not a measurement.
{"formula": "RaBe2Si2O7", "space_group": "Pmn2_1", "property": "refractive index and optical absorption", "method": {"name": "r²SCAN by independent particles, moved to HSE06's gap, without excitons, local fields, phonons or spin–orbit coupling", "program": "dft", "known_error": "In our tests on 54 crystals with direct gaps over 1.2 eV, it missed the refractive index measured below the gap by 3% on average, while Abbe numbers were about a quarter too high, and absorption near the edge was often only half the measured."}, "notes": ["The onsets share the error of HSE06's gap. In our tests on 19 crystals other than halides to which it gave over 6 eV, HSE06 missed the measured gap, mostly an edge of absorption, by 0.65 eV on average, and was usually too narrow.", "The remaining notes are on the crystal's structure and ground state.", "Nearly all the compounds of Ra from which the hull is built are copies of like elements' compounds, so a missing competing phase is likelier than usual.", "The gap in r²SCAN is typically 20 to 30% too narrow, by our tests."], "values": {"refractive_index_at_long_wavelengths": 1.69, "electronic_permittivity": 2.84, "refractive_index_at_589_nm": 1.7, "refractive_index_at_589_nm_by_polarisation": {"along a": 1.69, "along b": 1.7, "along c": 1.7}, "birefringence_at_long_wavelengths": 0.012, "birefringence_at_589_nm": 0.013, "abbe_number": 80, "onset_of_direct_absorption_at_1_per_μm_eV": 7.83, "onset_above_band_gap_eV": 0.54, "onset_of_direct_absorption_at_10_per_μm_eV": 8.64, "direct_absorption_at_589_nm_per_μm": 0, "efficiency_of_an_ideal_solar_cell_0.5_μm_thick_by_direct_absorption_percent": 0.0}, "structure": {"cell": {"a": 11.746, "b": 4.97, "c": 4.717}, "sites": [["Ra", "2a", 0, 0.2078, 0], ["Be", "4b", 0.2486, 0.8307, 0.007], ["Si", "4b", 0.1291, 0.6769, 0.5217], ["O", "2a", 0, 0.7662, 0.4126], ["O", "4b", 0.134, 0.7348, 0.8573], ["O", "4b", 0.1428, 0.3604, 0.4571], ["O", "4b", 0.2202, 0.8707, 0.3555]], "relaxed_in": "r²SCAN", "starting_structure": "a guess, made by putting other elements into another crystal's structure, with its cell estimated from like compounds, by learned potentials and a fit to DFT's volumes"}, "ground_state": {"method": "r²SCAN", "program": "dft", "energy_above_hull_meV_per_atom": 0, "magnetic_order": "none"}, "notes_on_the_results": {"notes": ["Every transition is moved up by 1.01 eV, which makes the least direct gap 7.53 eV, as in HSE06. The band gap in HSE06 is 7.30 eV, and without phonons nothing is absorbed between the two.", "The transition across r²SCAN's least direct gap, at Γ, is weak: its Kane energy 2|p|²/m is 0.83 eV, as a mean over polarisations (0.00 along a, 1.9 along b and 0.58 along c). That is summed over the 2 transitions within about 0.03 eV of the lowest. The first transition at that point whose mean Kane energy is 1 eV or more lies 0.53 eV higher.", "Direct absorption that is under 1 per μm, but can still matter in a thick piece, begins at the least direct gap of 7.53 eV.", "Some polarisation reaches 1 per μm at 7.64 eV, and at 8.03 eV all of them do, a spread of 0.39 eV. By axis, it is first reached at 7.82 eV along a, 7.64 eV along b and 8.03 eV along c.", "Up to 15 eV, the mean ε₂, smoothed by 0.1 eV, has a peak of 3.5 at 10.3 eV."]}, "run_times": {"this_property": ["HSE06 single point with band energies (24 atoms, 18 k-points, bands at 7 k-points): 32 s on 16 vCPUs (Intel Xeon).", "r²SCAN single point with independent-particle optics, 2 runs (24 atoms, 60 k-points): 60 s (1 k-point for the optics, 59 empty bands) and 9.2 min (82 empty bands, k·p interpolation between the k-points) on 4 vCPUs (Intel Xeon).", "Together these used 49 vCPU-minutes."]}}